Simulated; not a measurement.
{"formula": "Fr2AlTe3O12", "space_group": "R-3m", "property": "relaxed structure and formation energy", "method": {"name": "r²SCAN", "program": "our DFT code", "known_error": "On oxides and halides in our tests, it missed measured formation enthalpies by 0.07 eV per atom and volumes by 1% on average."}, "notes": ["A learned potential took the relaxation's first steps, and DFT finished it. No distortion of lower symmetry was looked for, except any that an order of spins or orbitals brings, so the crystal may be unstable against one.", "The values with spin–orbit coupling rest on a further run, with no atom moved and the spins started along c. All the others leave it out. In our tests on six compounds, our DFT code and VASP differed by 0.01 eV per atom on average in the coupling's effect on the formation energy.", "The hull is built from a list of measured and predicted phases of these elements, in the same method. Most of those were relaxed by a learned potential and then loosely by DFT, which in a few left the potential's cell as it was.", "The states at the Fermi level are averaged over about 0.1 eV.", "A label such as O1 counts that element's sites, in the structure's order.", "Our list of phases has no other structure of this formula, so none was compared.", "Nearly all the compounds of Fr from which the hull is built are copies of like elements' compounds, so a missing competing phase is likelier than usual.", "Francium has no stable isotope, so this crystal is radioactive.", "Without a U, r²SCAN can turn an insulating oxide or halide with moments into a metal.", "r²SCAN can give a metal moments that are too large, or that the real one lacks, and can choose the wrong order."], "values": {"formation_energy_eV_per_atom": -1.504, "energy_above_hull_meV_per_atom": 16, "band_gap_eV": 0.0, "states_at_fermi_level_per_eV_per_atom": 0.3, "unenhanced_sommerfeld_coefficient_mJ_per_K2_per_mol_of_atoms": 0.72, "density_g_per_cm3": 6.71, "volume_Å3_per_atom": 14.41, "magnetic_order": "ferromagnetic", "kind_of_order_is_decided_in_this_method": true, "net_moment_μB_per_formula_unit": 1.0, "formation_energy_with_spin_orbit_eV_per_atom": -1.492, "band_gap_with_spin_orbit_eV": 0.0, "states_at_fermi_level_with_spin_orbit_per_eV_per_atom": 0.31, "dimensions_of_bonding": 3, "is_polar": false, "nearest_neighbours_Å": {"Te–O": 1.87, "Al–O": 1.9, "Fr–O": 3.1}, "neighbours": {"Fr": "9 O (3 at 3.10, 3 at 3.11 and 3 at 3.47 Å) [9 more O at 3.68 Å]", "Al": "6 O at 1.90 Å [AlO₆ octahedron]", "Te": "6 O (2 at 1.87 and 4 at 1.95 Å) [TeO₆ octahedron]", "O1": "1 Te at 1.87 Å, 1 Al at 1.90 Å (Te–O–Al 139°) and 1 Fr at 3.11 Å", "O2": "2 Te at 1.95 Å (136° apart) and 2 Fr at 3.10 and 3.47 Å"}, "lowest_mixture_of_other_formulas": [{"formula": "FrTe2O6", "space_group": "R-3m", "share_of_atoms": 0.5, "formation_energy_eV_per_atom": -1.271, "structure_is_by_analogy": true}, {"formula": "Al2TeO6", "space_group": "P4_2/mnm", "share_of_atoms": 0.25, "formation_energy_eV_per_atom": -2.38, "structure_is_by_analogy": true}, {"formula": "Fr2TeO4", "space_group": "Pnma", "share_of_atoms": 0.194, "formation_energy_eV_per_atom": -1.484, "structure_is_by_analogy": true}, {"formula": "O2", "space_group": "C2/m", "share_of_atoms": 0.056, "formation_energy_eV_per_atom": -0.028, "structure_is_from": "the Materials Project"}], "energy_above_that_mixture_meV_per_atom": 16}, "structure": {"cell": {"a": 7.24, "c": 17.149}, "sites": [["Fr", "6c", 0, 0, 0.3714], ["Al", "3a", 0, 0, 0], ["Te", "9d", 0.5, 0, 0.5], ["O", "18h", 0.1262, 0.8738, 0.9384], ["O", "18h", 0.1298, 0.8702, 0.1929]], "relaxed_in": "r²SCAN", "before_relaxation": {"source": "a guess, made by putting other elements into another crystal's structure, with its cell estimated from like compounds, by learned potentials and a fit to DFT's volumes", "space_group": "R-3m", "cell": {"a": 7.321, "c": 17.315}, "sites": [["Fr", "6c", 0, 0, 0.3704], ["Al", "3a", 0, 0, 0], ["Te", "9d", 0.5, 0, 0.5], ["O", "18h", 0.1253, 0.8747, 0.9385], ["O", "18h", 0.1309, 0.8691, 0.1948]]}}, "notes_on_the_results": {"notes": ["Through its 6 O, Al shares corners with 6 Te. Through its 6 O, Te shares corners with 2 Al and 4 Te (Te–O–Te 136°). That count leaves out Fr.", "The formation energy is relative to bcc Fr (a calculated form, as the solid has never been made), fcc Al, trigonal Te and O₂ molecules.", "The relaxed crystal is itself among the listed phases, one built by analogy with a form of Cs₂AlTe₃O₁₂.", "Its Fermi level lies about 0.2 eV below a gap of about 1.7 eV, with 1 hole between them for every 18 atoms."]}, "run_times": {"relaxation_and_ground_state": ["The learned potential PET-MAD, first guess at the structure, which DFT may not use (18 atoms): 10 s on 4 vCPUs (AMD EPYC).", "Our DFT code, r²SCAN single point, 5 runs (18 atoms): from 11 s (4×4×4 k-mesh, light settings) to 86 s (4×4×4 k-mesh, spin-polarised, light settings) on 4 vCPUs (Intel Xeon), summing to 3.0 min.", "Our DFT code, r²SCAN single point, 7 runs: from 8 s (18 atoms, 7×7×7 k-mesh) to 37 s (36 atoms, 32 k-points, spin-polarised, light settings) on 16 vCPUs, summing to 2.3 min.", "Our DFT code, r²SCAN relaxation, 3 runs (18 atoms): from 36 s (175 k-points, 5 steps) to 85 s (175 k-points, spin-polarised, 6 steps) on 16 vCPUs (Intel Xeon), summing to 3.0 min.", "Our DFT code, r²SCAN single point with band energies, 2 runs (18 atoms, 7×7×7 k-mesh, spin-polarised): 19 s (bands at 15 k-points) and 26 s (bands at 111 k-points) on 16 vCPUs (AMD EPYC).", "Our DFT code, r²SCAN single point with density of states (18 atoms, 4×4×4 k-mesh, 8×8×8 k-mesh for the density of states, spin-polarised): 27 s on 16 vCPUs (Intel Xeon).", "Our DFT code, r²SCAN+SOC single point with density of states (18 atoms, 4×4×4 k-mesh, 8×8×8 k-mesh for the density of states): 2.9 min on 16 vCPUs (Intel Xeon).", "Together these used 2.7 vCPU-hours."]}}